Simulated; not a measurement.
{"formula": "NaLi2CrCl6", "space_group": "C2/c", "property": "Bader charges", "method": {"name": "r²SCAN+U (U = 1 eV on Cr), with Bader's analysis of the density", "program": "our DFT code", "known_error": "In our tests on over 100 crystals, our DFT code's and VASP's mean charges of an element differed by 0.01 e in the median, and by about 0.3 e at most, in perchlorates, where our DFT code's match a calculation with all the electrons."}, "notes": ["A Bader charge is not an oxidation state: in a salt it's usually smaller, and in an alloy it also counts how the atoms share the space.", "Our own script averages the atoms' charges, and gives any maximum of the density on a bond between two like atoms of a non-metal or metalloid to those atoms.", "The remaining notes are on the crystal's structure and ground state.", "In our tests on five chlorides and bromides, the gap in r²SCAN with a U was up to 1.5 eV too narrow.", "r²SCAN+U can choose the wrong magnetic order, or give one to a crystal that really has none."], "caution": "The crystal's structure or ground state is in some doubt; see the notes after the results.", "structure": {"cell": {"a": 11.766, "b": 11.293, "c": 6.664, "beta": 97.67}, "sites": [["Na", "4e", 0, 0.0849, 0.25], ["Li", "8f", 0.1715, 0.4068, 0.3025], ["Cr", "4e", 0, 0.7377, 0.25], ["Cl", "8f", 0.1104, 0.2565, 0.0706], ["Cl", "8f", 0.1197, 0.1097, 0.6384], ["Cl", "8f", 0.1231, 0.4079, 0.6403]], "relaxed_in": "r²SCAN+U (U = 1 eV on Cr)", "starting_structure": "a calculated one from the Alexandria database"}, "values": {"mean_charges_e": {"Na": 0.88, "Li": 0.91, "Cr": 1.69, "Cl": -0.73}, "mean_basin_volumes_Å3": {"Na": 9.0, "Li": 3.8, "Cr": 9.2, "Cl": 32.2}}, "ground_state": {"method": "r²SCAN+U", "program": "our DFT code", "energy_above_hull_meV_per_atom": 32, "magnetic_order": "antiferromagnetic", "kind_of_order_is_decided_in_this_method": false}, "notes_on_the_results": {"notes": ["The remaining notes are on the crystal's structure and ground state.", "The magnetic order is undecided, since the lowest states are too close to rank with confidence.", "The gap depends on the order: in r²SCAN+U and on the same k-points, another state, with a net moment of 3.0 μB per formula unit, has a gap that is 0.26 eV narrower."]}, "run_times": {"this_property": ["Our DFT code, r²SCAN+U single point with Bader charges (20 atoms, 96 k-points, spin-polarised): 81 s on 16 vCPUs (Intel Xeon)."]}}